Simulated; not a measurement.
{"formula": "SrCuScS3", "space_group": "Cmcm", "property": "point defect", "of": {"defect": "Cu vacancy"}, "method": {"name": "r²SCAN supercell at one k-point, searched from several starting structures in PBEsol, corrected for its size, and set against HSE06's band edges", "program": "VASP 6.6.1, with our DFT code for the band edges and the permittivity, and pydefect 0.10.1 for the correction"}, "notes": ["Charges from +1 to −1 were calculated, in a supercell of 60 atoms whose images lie 9.7 Å apart. There, at one mean-value k-point, away from Γ, VASP relaxed seven defect structures with PBEsol, and then, with r²SCAN, the best at each charge that the defect held. A relaxation stops, often at its first step in the second functional, once it is predicted to gain under 4 meV more in the first or 8 meV in the second, and that gain is counted. One that runs out of steps may have up to 50 meV left. The size correction (after Kumagai and Oba) uses a static permittivity of 13 to 21 by axis.", "The remaining notes are on the crystal's structure and ground state.", "r²SCAN puts Cu's and Ag's filled d levels too high, so such a compound's gap is typically 0.6 to 1.1 eV too narrow, and can close."], "values": {"host_band_gap_eV": 1.89, "stable_charges": [0, -1], "transition_levels": [{"charges": "0/-1", "above_valence_band_eV": 0.03, "below_conduction_band_eV": 1.86, "kind": "shallow acceptor"}], "formation_energy_with_fermi_level_at_valence_band_top_eV": {"+1": 1.01, "0": 0.82, "-1": 0.85}, "formation_energy_with_fermi_level_in_mid_gap_eV": -0.09, "growth_for_these_energies": {"favours_the_defect": "most", "chemical_potentials_from_elements_at_0_K_eV": {"Cu": -0.62}, "in_equilibrium_with": ["solid SrS from the Materials Project", "solid Cu₂ScS₄ from our own calculations", "solid SrSc₂S₄ from the Materials Project"]}, "opposite_growth": {"chemical_potentials_from_elements_at_0_K_eV": {"Cu": 0.0}, "in_equilibrium_with": ["elemental Cu"], "adds_to_formation_energy_eV": 0.62}}, "structure": {"cell": {"a": 3.827, "b": 12.906, "c": 9.744}, "sites": [["Sr", "4c", 0, 0.2522, 0.25], ["Cu", "4c", 0, 0.5292, 0.25], ["Sc", "4a", 0, 0, 0], ["S", "4c", 0, 0.9275, 0.25], ["S", "8f", 0, 0.3679, 0.5587]], "relaxed_in": "r²SCAN", "starting_structure": "a calculated one, made by putting other elements into a structure from the Materials Project or the Crystallography Open Database and relaxing it with the learned potential PET-OMat"}, "ground_state": {"method": "r²SCAN", "program": "our DFT code", "energy_above_hull_meV_per_atom": 0, "magnetic_order": "none"}, "notes_on_the_results": {"notes": ["Aligned by the mean electrostatic potential, HSE06's valence-band top lies 0.56 eV below r²SCAN's, and its conduction-band bottom 0.16 eV above r²SCAN's, whose gap is 1.17 eV with the supercell's settings. Unless it is said below, a deep level stays put while those edges move, so its depth changes by that edge's shift.", "The level (0/−1) is shallow: no deeper state of its hole was found by a search that began in PBEsol, and a hydrogen-like model with a calculated band mass of 0.68 free-electron masses binds it by roughly 0.031 eV. No positive state was found to be stable in the gap (though the crossing (+1/−1) lies only 0.08 eV inside the valence band).", "At a charge of −1, its 4 nearest S (at first 2.29 to 2.32 Å away) move about 0.05 Å outwards.", "At a charge of +1 it or the atoms near it can rearrange, but the best such structure that was found misses being stable by 0.19 eV where it comes nearest: its 4 nearest S (at first 2.29 to 2.32 Å away) move by up to 0.1 Å outwards and 0.8 Å inwards, and two S have formed a bond of 2.12 Å.", "With the Fermi level less than 1.04 eV below the conduction-band bottom its energy is below zero, so it would form until it had pushed the Fermi level back."], "on_the_method": {"known_error": "This sort of defect wasn't checked systematically, but donors' levels deeper than 0.1 eV were 0.4 eV from measured ones on average, and anion vacancies' 0.6 eV; formation energies were 0.5 eV off for Schottky and Frenkel pairs, nearly all in halides, and a like calculation of neutral oxygen vacancies was 0.8 eV off."}}, "run_times": {"this_property": ["Our DFT code, r²SCAN single point (12 atoms, 48 k-points): 9 s on 4 vCPUs (Intel Xeon).", "Our DFT code, HSE06 single point with band energies (12 atoms, 96 k-points, bands at 1 k-point): 73 s on 16 vCPUs (AMD EPYC).", "Our DFT code, r²SCAN single point with band energies (12 atoms, 96 k-points, bands at 4 k-points): 16 s on 4 vCPUs (Intel Xeon).", "Our DFT code, r²SCAN DFPT Γ-point phonons, permittivity and Born charges with their ground state (12 atoms, 96 k-points, further k-points of its own for the field's response): 53 s on 16 vCPUs (AMD EPYC).", "pydefect, finite-size charge corrections, 7 runs: 2 to 3 s each on 4 vCPUs (Intel Xeon), summing to 18 s.", "Its runs, timed or not, include those on the perfect crystal, and any on an element, but not those behind its hull of competing phases."]}}